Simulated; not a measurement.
{"formula": "FePa4O10", "space_group": "I4/m", "property": "magnetic ground state among collinear orders", "method": {"name": "r²SCAN", "program": "dft", "known_error": "On oxides and halides that come out as metals without a U in our tests, it told rightly whether a magnet has a net moment or is an antiferromagnet in 25 of 44, and gave moments to 32 of 38 that have no magnetic order. Its competing phases and elements may have used any of our builds. Put on one zero, their energies agreed within 0.13 meV per atom in nine of ten, but about one magnetic run in fifty ended in another state."}, "notes": ["The moments are spins alone, and a site's is that within a sphere whose radius is about 0.4 of its atom's shortest bond.", "The values with spin–orbit coupling rest on a further run, with no atom moved and the spins started along c. All the others leave it out.", "The polarisation is averaged over about 0.1 eV.", "Few compounds of Pa have been made, so a missing competing phase is likelier than usual.", "In our tests r²SCAN made most magnetic metals' net moments too large, a few by over half. A weak moment can be several times too large, and even a large one may not be real.", "Without a U, r²SCAN can turn an insulating oxide or halide with moments into a metal.", "r²SCAN puts the magnetic metals Cr, Fe and Co too low in energy beside many of their compounds, so this crystal's energy above the hull may be too high."], "caution": "Some of these results are doubtful; see the notes after them.", "structure": {"cell": {"a": 8.493, "c": 5.363}, "sites": [["Fe", "2a", 0, 0, 0], ["Pa", "8h", 0.2049, 0.398, 0], ["O", "4d", 0, 0.5, 0.25], ["O", "16i", 0.1012, 0.2054, 0.2554]], "relaxed_in": "r²SCAN", "starting_structure": "a calculated one from the Alexandria database"}, "values": {"magnetic_order": "ferrimagnetic", "kind_of_order_is_decided_in_this_method": true, "net_moment_μB_per_formula_unit": 1.0, "magnetisation_T": 0.06, "site_moments_μB": {"Fe": [3.33, -3.42], "Pa": [0.24, 0.18]}, "spin_polarisation_at_fermi_level_percent": 75, "whole_band_gap_of_the_insulating_spin_eV": 0.18, "with_spin_orbit": {"sizes_of_spin_moments_μB": {"Fe": 3.38, "Pa": 0.12}, "net_spin_moment_μB_per_formula_unit": 0.55}, "without_it_on_the_same_k_points": {"sizes_of_spin_moments_μB": {"Fe": 3.38, "Pa": 0.21}, "net_spin_moment_μB_per_formula_unit": 1.0}, "list_of_orders": [{"order": "the ground state's order (spins opposed in all of the Fe–Fe pairs at 5.36 Å and half at 6.58 Å)", "energy_meV_per_magnetic_atom": -14.1}, {"order": "spins opposed in none of the Fe–Fe pairs at 5.36 Å and half at 6.58 Å", "energy_meV_per_magnetic_atom": -7.7}, {"order": "parallel spins", "energy_meV_per_magnetic_atom": 0}, {"order": "spins opposed in none of the Fe–Fe pairs at 5.36 Å and all at 6.58 Å", "energy_meV_per_magnetic_atom": 7.7}]}, "ground_state": {"method": "r²SCAN", "program": "dft", "energy_above_hull_meV_per_atom": 79}, "notes_on_the_results": {"notes": ["By their coarse meshes of k-points, the list's energies can be several meV off.", "Spins are opposed in all of the Fe–Fe pairs at 5.36 Å and in half at 6.58 Å.", "This is the lowest state found from seven collinear starts. The list's distances and energies, per Fe, are from rougher runs with fewer k-points, on the structure relaxed from parallel spins. With the two compared states relaxed and with the full k-points, this state lies 18.4 meV per Fe below parallel spins. The list leaves out the state without moments, which lies at +3237.", "In its magnetic order, a distortion shifts atoms by up to 0.02 Å, which is averaged out in the structure that is given. Before that averaging, half of Fe has 8 O at 2.37 Å and half has 8 O (4 at 2.38 and 4 at 2.39 Å).", "It is a half-metal, with its gap in the minority spin. The polarisation's average reaches an edge of that gap, so the polarisation isn't a half-metal's 100% in the other spin, and the crystal may only be near one. r²SCAN puts the filled 5f levels of protactinium too high and the empty ones too low, which can close a gap, and then makes its magnetic order and spin polarisation unreliable.", "Spin–orbit coupling takes the ground state's density of states at the Fermi level from 0.54 to 0.78 per eV per atom. So large a change may come from a sharp peak, and is then unreliable."]}}